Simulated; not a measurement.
{"formula": "In(SeO3)(OH)", "space_group": "P-1", "property": "point defect", "of": {"defect": "O vacancy", "site": ["O", "2i", 0.1432, 0.1565, 0.7074]}, "method": {"name": "HSE06 supercell at one k-point, with the atoms held where r²SCAN left them after a search in PBEsol, and corrected for its size", "program": "VASP 6.6.1, with our DFT code for the band gap and the permittivities, and pydefect 0.10.1 for the correction", "known_error": "Seven anion vacancies' levels were 0.5 eV from measured ones on average."}, "notes": ["Only the nearest neighbours are listed, so longer bonds may be left out.", "The remaining notes are on the crystal's structure and ground state.", "The gap in r²SCAN is typically 20 to 30% too narrow, by our tests."], "caution": "Some of these results are doubtful; see the notes after them.", "values": {"host_band_gap_eV": 5.17, "stable_charges": null, "transition_levels": [{"charges": "+2/+1", "above_valence_band_eV": 1.35, "below_conduction_band_eV": 3.82}, {"charges": "+1/0", "above_valence_band_eV": 2.47, "below_conduction_band_eV": 2.69}, {"charges": "0/-2", "above_valence_band_eV": null, "below_conduction_band_eV": null}]}, "structure": {"cell": {"a": 5.686, "b": 8.051, "c": 8.171, "alpha": 87.96, "beta": 79.69, "gamma": 83.1}, "sites": [["In", "2i", 0.1075, 0.0211, 0.1857], ["In", "2i", 0.308, 0.6853, 0.4862], ["H", "2i", 0.1564, 0.2393, 0.3918], ["H", "2i", 0.4873, 0.0792, 0.6972], ["Se", "2i", 0.102, 0.3596, 0.765], ["Se", "2i", 0.4285, 0.7297, 0.8817], ["O", "2i", 0.0082, 0.2146, 0.3598], ["O", "2i", 0.1432, 0.1565, 0.7074], ["O", "2i", 0.151, 0.5647, 0.3056], ["O", "2i", 0.1677, 0.8656, 0.959], ["O", "2i", 0.3269, 0.4367, 0.615], ["O", "2i", 0.3549, 0.8826, 0.3148], ["O", "2i", 0.36, 0.1806, 0.0469], ["O", "2i", 0.4737, 0.7852, 0.678]], "relaxed_in": "r²SCAN", "starting_structure": "a calculated one from the Materials Project"}, "ground_state": {"method": "r²SCAN", "program": "our DFT code", "energy_above_hull_meV_per_atom": 0, "magnetic_order": "none"}, "notes_on_the_results": {"notes": ["Charges from +2 to −2 were calculated, in a supercell of 84 atoms whose images lie 10.4 Å apart. There, at one mean-value k-point, away from Γ, VASP relaxed 16 defect structures with PBEsol, and then, with r²SCAN, the best at each charge that the defect held. A relaxation stops, often at its first step in the second functional, once it is predicted to gain under 4 meV more in the first or 8 meV in the second, and that gain is counted. One that runs out of steps may have up to 50 meV left. The size correction (after Kumagai and Oba) uses a static permittivity of 6.8 to 9.3 by axis. Of three sites it is on the one that is lowest at a charge of +2, by 0.11 and 0.13 eV in PBEsol. Its other charges were started only there, and on another site its levels may differ. Of the eight sites that O has, only three were calculated.", "VASP then ran HSE06 on five of the defect's structures and on the perfect cell, with the atoms held. Those are the states that were stable in r²SCAN or might become so, and the hybrid hasn't tested any other charge. The valence-band top is the perfect cell's highest level, moved by r²SCAN's step from its k-point to the true top, and the gap of 5.2 eV is HSE06's by our DFT code.", "The study in r²SCAN has these doubts. At a charge of −2, but for the move of the conduction-band bottom to HSE06's, electrons are bound hardly more deeply than in the perfect crystal, if at all, and may lie on the host. So that charge isn't counted. Whether a charge more negative than 0 is stable isn't known, since that turns on an energy that this method can't give. The hybrid ran only on its structures, so a level beside a charge of −2 isn't settled here either.", "As the Fermi level rises through the gap, the defect's charge seems to go from +2 to +1, then 0, then −2. (+2/+1) lies 1.35 eV above the valence-band top and 3.82 eV below the conduction-band bottom. (+1/0) lies 2.47 eV above the valence-band top and 2.69 eV below the conduction-band bottom. (0/−2) isn't settled, and came out 4.23 eV above the valence-band top and 0.94 eV below the conduction-band bottom. It takes more than one electron at once (negative U), and there the charge −1 lies 0.11 eV higher.", "Counting from the valence-band top, the study from r²SCAN's energies, in the same gap, has (+2/+1) at 1.23 eV; (+1/0) at 2.41 eV; (0/−2) at 4.15 eV. Not all of that study's levels are settled.", "At a charge of +2, one Se atom nearby moves 1.2 Å away from the site, and then has 3 O at 1.64 to 1.93 Å. At a charge of +1, with one unpaired electron and 79% of the atoms' spin on one Se and one O, its nearest Se (at first 1.70 Å away) moves about 0.05 Å inwards, and its nearest H (at first 1.97 Å away) moves about 0.5 Å outwards. At a charge of 0, its nearest Se (at first 1.70 Å away) moves about 0.1 Å inwards, and its nearest H (at first 1.97 Å away) moves about 0.45 Å outwards. At a charge of −2, its nearest Se (at first 1.70 Å away) moves about 0.55 Å inwards, and its nearest H (at first 1.97 Å away) moves about 0.45 Å outwards.", "At a charge of −2, HSE06 leaves a force of 0.9 eV/Å, net of any in the perfect cell, on an atom, so that state might gain up to some tenths of an eV by relaxing.", "HSE06 often makes so wide a gap too narrow, by a few tenths of an eV or, in the widest, by over 2 eV, so levels may lie further from one edge or both than is given, and one just inside the true gap may be missed.", "The remaining notes are on the crystal's structure and ground state.", "Learned potentials relaxed some other structures of this formula and put them higher, and DFT didn't calculate them, so one may still be lower."]}, "run_times": {"this_property": ["Our DFT code, r²SCAN single point (28 atoms, 32 k-points): 9 s on 16 vCPUs (AMD EPYC).", "Our DFT code, HSE06 single point (28 atoms, 18 k-points): 1.7 min on 16 vCPUs (AMD EPYC).", "Our DFT code, r²SCAN single point with band energies (28 atoms, 60 k-points, bands at 4 k-points): 10 s on 16 vCPUs (AMD EPYC).", "Our DFT code, r²SCAN DFPT Γ-point phonons, permittivity and Born charges with their ground state (28 atoms, 32 k-points, further k-points of its own for the field's response): 90 s on 16 vCPUs (AMD EPYC).", "pydefect, finite-size charge corrections, 20 runs: 2 to 4 s each on 4 vCPUs, summing to 54 s.", "Its runs, timed or not, include those on the perfect crystal, and the semilocal search for the defect's structures."]}}